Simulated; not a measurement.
{"property": "capture of carriers at a defect's level", "host": "germanium", "formula": "Ge", "space_group": "Fd-3m", "defect": "Al on a site of Ge next to N on a site of Ge", "symbol": "Al_Ge–N_Ge", "level": "(0/-1)", "series": ["Capture at the levels of Al_Ge–N_Ge in germanium", "Capture at the (0/-1) level of Al_Ge in germanium, alone and with a neighbouring defect", "Capture at the (0/-1) level of N_Ge in germanium, alone and with a neighbouring defect"], "method": "Every value is calculated by DFT, and not measured, in our plane-wave PAW DFT code. Each is under its method's name: the screened hybrid HSE06; DD-r²SCAN, which is r²SCAN with a share of 1/ε∞ = 0.065 of unscreened exact exchange; the middle-range hybrid HISS; or plain r²SCAN, whose gap is too narrow. The cell has 216 sites, on the measured lattice (at 298 K, doi:10.1107/S0021889875010965), with a shifted 2×2×2 k-mesh and smooth cutoffs centred on 480 eV (HSE06 and HISS) and 510 eV (DD-r²SCAN and r²SCAN). The defect's runs and the band edges take large frozen cores for Ge. Each charge's start came from a search of many sites, shapes and spins in r²SCAN and HSE06, on an earlier build. HSE06 relaxed those starts. To find two states that a downhill path joins, one charge's structure is then given the other charge and relaxed. Each method relaxed both states at those spins, and followed each along the line through the minima, with closed shells kept unpolarised. Lower electronic states were searched for at both minima's structures, and not at the other points. The points take a looser SCF tolerance than the default, which moved a test's energy by under 0.2 meV. Where the carrier leaves its orbital on the defect, the difference of the two curves is extended as a straight line. Levels have Kumagai and Oba's correction (Phys. Rev. B 89, 195205), and count from that method's own band edges. Cross-sections follow Alkauskas, Yan and Van de Walle (Phys. Rev. B 90, 075202), on each method's anharmonic curves. All take HSE06's electron–phonon coupling with the bands within 26 meV of the edge, uncorrected for the cell's charge, and a point charge's Sommerfeld factor at HSE06's harmonic mean mass. That analysis is by our own code. There is no spin–orbit coupling, dispersion term, vibrational entropy or narrowing of the gap by vibrations.", "lab_check": {"result": "This kind missed most of the marks that were set before it was compared with measurements. Only its levels passed. The figures are HSE06's, mostly for Si, Ge and GaN, and no gate oxide or silicon nitride was checked.", "levels": "Passed in HSE06 and DD-r²SCAN, and missed in the other two. 55 of 57 were found, and missed by 0.13 eV on average (10% of the gap), and by up to 0.67. DD-r²SCAN's missed by 0.13, HISS's by 0.18 and r²SCAN's by 0.28. Differences within a host missed by 0.14 eV, which is 90% of their mean size, though those over 0.2 eV had the right sign in 93% of pairs. The only three in oxides (Ga₂O₃ and ZnO) were all about 0.4 eV too shallow (34 to 71% of their depth). HSE06's gaps of GaN and AlN are 8% too narrow, and the other hybrids' 5 to 16% too wide. Oxides' gaps may be further off.", "relaxation_energies": "Missed. 20 were too large by 0.17 eV on average (53% of the measured mean), as an offset and not a factor, and the other hybrids' were larger still. In GaN about 0.07 eV of that comes from how the measured ones are defined. Changes within a host were good to 28%, and those over 0.1 eV had the right sign in 96% of pairs. Ten phonon energies were 37% too low, largely as they leave out the ions beyond the cell.", "light": "Missed. All 16 energies were too low, by 0.45 eV on average (17%; DD-r²SCAN's missed by 12% and HISS's by 11%) and by up to 1.3 in ZnO, though changes over 0.2 eV within a host all had the right sign. Ten widths in GaN were within 11% on average, but their order was unreliable.", "cross_sections": "Missed badly. 30 of 44 got a value. The 16 that release under three times their relaxation energy were off by a median factor of 10, and by up to 10⁵. The other 14 were off by a median factor of about 6,000, and by up to 10¹⁰ or more, nearly all too low, as were all 7 at attractive centres.", "barriers": "Missed. The cross-sections' own had a value for only 11, which missed by 0.02 eV on average, or as much as their size. Of the 16 classical barriers on the curves, 8 were under 0.1 eV, and the rest were 0.12 to 2.3 eV. So a high barrier or a small cross-section here doesn't show that the real capture is slow."}, "known_error": "A random sample, of 69 levels of 25 defects, was repeated in HSE06 in a cell about twice as large, at one k-point. In gaps over 2 eV the levels moved by 0.3% of the gap on average, the relaxation energies by 1.5% of their mean and the barriers by 5% of theirs. In narrower gaps those were 1.3%, 7% and 27%, the last mostly in a few cases. Cross-sections typically moved under twofold, but at worst by over 10⁵ (in Ge). By the later, fuller set of those repeats, about one in nine distances between the minima, and one in seven Huang–Rhys factors, moved by 10% or more. Searching 26 crossings in all coordinates changed their barriers by about 20% of their mean, and lowered 5 by over 0.1 eV. In a small cell, VASP's HSE06 repeated 172 sums of the two relaxation energies to 0.3% of their mean in the wider gaps, and to 0.5% in the narrower. In one more it ended in another electronic state, and was 55% higher. A barrier that rests on an extended curve is rough. Searching 61 defects again, with three times the random moves, found a lower state at 7 of their 183 stable charges (4%).", "definitions": "Q is the mass-weighted distance along the straight line from the higher charge's minimum (x = 0) to the lower's (x = 1). A charge's relaxation energy is its energy at the other's structure above its own minimum. Its phonon energy is from the cell's curvature along Q about that minimum, and its Huang–Rhys factor counts the phonons in its relaxation. A barrier on the curves is the least classical energy at which the two states meet, with the carrier at its band's edge. Tunnelling or a crossing off the line can make a real activation energy far lower, and a repulsive centre's field adds to it. Marcus's is (released − λ)²/4λ, for the mean relaxation energy λ, where the two are within twofold. A capture is inverted if it releases more than the final charge's relaxation energy. Light's energies are vertical ones, between the level and that band's edge. They're given where they lie in the gap and both charges keep the carrier on the defect, and don't show that it glows. A width is at half height, for a Gaussian. It takes one vibration along the line for all those in the cell, and so is narrower than they would give wherever soft and stiff ones both take part. A cross-section is for direct capture by many phonons alone, into one final structure, and is the coefficient over √(3kT/m), with the density-of-states mass. It leaves out capture through excited or hydrogen-like states, other vibrations, Auger capture and light, so a real one can be far larger. The carrier is taken to be in its band, though many oxides trap holes by themselves. A host's atom between the sites, with an empty site beside it, has sometimes just swung aside by about 1 Å, with its bonds whole. A small v is a vacancy.", "notes_with_values_in_HSE06_unless_they_name_another_method": ["Some of these results are doubtful; see the notes after them."], "band_gap_eV": {"HSE06": 0.79, "DD-r²SCAN": 0.7, "HISS": 1.06, "r²SCAN": 0.45}, "level_above_valence_band_eV": {"HSE06": 0.6, "DD-r²SCAN": 0.45, "HISS": 0.64, "r²SCAN": 0.35}, "distance_between_the_minima_u½Å": {"HSE06": 5.03, "DD-r²SCAN": 5.24, "HISS": 6.11, "r²SCAN": 4.9}, "longest_move_of_an_atom_Å": {"HSE06": 0.5, "DD-r²SCAN": 0.53, "HISS": 0.58, "r²SCAN": 0.5}, "states": [{"charge": 0, "net_spin_μB": 0, "structure_in_HSE06": "One N lies on a 4-fold site of Ge, with 1 Al at 2.01 Å and 3 Ge at 2.10 Å. One Al lies 0.50 Å from a 4-fold site of Ge, with 1 N at 2.01 Å and 3 Ge at 2.52 Å. Those two atoms are 2.01 Å apart.", "relaxation_energy_eV": {"HSE06": 0.56, "DD-r²SCAN": 0.49, "HISS": 0.59, "r²SCAN": 0.42}, "phonon_energy_meV": {"HSE06": 24, "DD-r²SCAN": 23, "HISS": 25, "r²SCAN": 22}, "Huang_Rhys_factor": {"HSE06": 24.0, "DD-r²SCAN": 21.0, "HISS": 24.0, "r²SCAN": 19.0}}, {"charge": -1, "net_spin_μB": 1, "structure_in_HSE06": "One N lies 0.49 Å from a 4-fold site of Ge, with 1 Al at 1.91 Å and 2 Ge at 1.94 Å. One Al lies 0.53 Å from a 4-fold site of Ge, with 1 N at 1.91 Å and 3 Ge at 2.49 to 2.54 Å. Those two atoms are 1.91 Å apart.", "relaxation_is_a_rough_one_from_an_extended_curve_in": "HSE06, DD-r²SCAN, HISS and r²SCAN", "relaxation_energy_eV": {"HSE06": 0.27, "DD-r²SCAN": 0.24, "HISS": 0.49, "r²SCAN": 0.2}, "phonon_energy_meV": {"HSE06": 11, "DD-r²SCAN": 12, "HISS": 13, "r²SCAN": 11}, "Huang_Rhys_factor": {"HSE06": 24.0, "DD-r²SCAN": 20.0, "HISS": 37.0, "r²SCAN": 18.0}}], "electron_capture": {"reaction": "Al_Ge–N_Ge(0) + e⁻ → Al_Ge–N_Ge(-1)", "centre": "neutral", "energy_released_eV": {"HSE06": 0.2, "DD-r²SCAN": 0.25, "HISS": 0.42, "r²SCAN": 0.1}, "barrier_rests_on_an_extended_curve_in": "HSE06, DD-r²SCAN, HISS and r²SCAN", "barrier_on_the_curves_eV": {"HSE06": 0.01, "DD-r²SCAN": 0.0, "HISS": 0.01, "r²SCAN": 0.02}, "Marcus's_barrier_eV": {"HISS": 0.01}, "absorbed_light_that_frees_the_carrier_eV": {"HSE06": 0.76, "HISS": 1.02}, "doubts_on_the_cross_section": "A value over 2.0e-13 cm² passes what s-wave scattering allows at 300 K, so it only shows that the capture is very fast.", "direct_multiphonon_cross_section_at_300_K_cm²": {"HSE06": 8.8e-14, "DD-r²SCAN": 2.2e-13, "HISS": 1.5e-13, "r²SCAN": 5.1e-14}, "its_range_among_the_hybrids_in_decades": 0.4, "in_HSE06": {"coupling_eV_per_u½Å": 0.027, "coupling_taken_at": "Al_Ge–N_Ge(-1)", "Sommerfeld_factor_at_300_K": 1.0, "coefficient_at_300_K_cm³_per_s": 2.2e-06, "cross_section_cm²": {"150 K": 1.2e-13, "450 K": 6.8e-14}, "its_activation_energy_near_300_K_eV": -0.02}}, "hole_capture": {"reaction": "Al_Ge–N_Ge(-1) + h⁺ → Al_Ge–N_Ge(0)", "centre": "attractive", "energy_released_eV": {"HSE06": 0.6, "DD-r²SCAN": 0.45, "HISS": 0.64, "r²SCAN": 0.35}, "barrier_on_the_curves_eV": {"HSE06": 0.0, "DD-r²SCAN": 0.0, "HISS": 0.01, "r²SCAN": 0.01}, "Marcus's_barrier_eV": {"HISS": 0.0}, "no_cross_section": "No usable electron–phonon coupling was obtained."}, "agreement_between_methods": {"the_level_lies": {"in the gap's upper half": "HSE06, DD-r²SCAN, HISS and r²SCAN"}, "the_lower_barrier_on_the_curves_is": {"neither, within 0.05 eV or both too high": "HSE06, DD-r²SCAN, HISS and r²SCAN"}, "the_electron's_capture_is": {"not inverted": "HSE06, HISS and r²SCAN", "inverted": "DD-r²SCAN"}, "the_hole's_capture_is": {"inverted": "HSE06 and HISS", "not inverted": "DD-r²SCAN and r²SCAN"}, "range_of_λ_among_the_hybrids_as_percent_of_its_mean": 41}, "atoms_in_HSE06": {"orbital_that_takes_the_carrier": "By Löwdin's projections at x = 0.6 and one k-point, which can make like atoms differ, it has 32% on Ge1 (mostly p) and 15% on N1 (mostly p), and 16% on the half of the atoms that is furthest from the defect.", "bonds_and_near_distances_that_change_most_Å_from_0_to_-1": ["Ge1–N1 2.096 → 2.864", "Ge3–N1 2.096 → 1.939", "Ge2–N1 2.096 → 1.939", "N1–Al1 2.014 → 1.906", "Ge1–Ge8 2.518 → 2.453", "Ge1–Ge7 2.518 → 2.453"], "columns": "atom | place at x = 0, in Å from the defect's middle | move to x = 1, in Å | moments at x = 0 and 1, in μB", "nearest_atoms": ["N1 | 0.58 0.58 0.58 | -0.27 0.32 -0.27 | 0.00 0.13", "Al1 | -0.58 -0.58 -0.58 | -0.03 0.10 -0.03 | 0.00 0.02", "Ge1 | 1.77 -0.67 1.77 | 0.14 -0.20 0.14 | 0.00 0.38", "Ge2 | -0.67 1.77 1.77 | -0.04 0.09 -0.11 | 0.00 0.01", "Ge3 | 1.77 1.77 -0.67 | -0.11 0.09 -0.04 | 0.00 0.01", "Ge4 | -2.18 -2.18 0.54 | 0.04 0.03 0.00 | 0.00 0.00", "Ge5 | 0.54 -2.18 -2.18 | 0.00 0.03 0.04 | 0.00 0.00", "Ge6 | -2.18 0.54 -2.18 | -0.05 0.00 -0.05 | 0.00 0.00", "Ge7 | 3.29 -2.22 0.50 | 0.08 -0.09 0.06 | 0.00 0.05", "Ge8 | 0.50 -2.22 3.29 | 0.06 -0.09 0.08 | 0.00 0.05"]}, "curves_in_HSE06": {"columns": "x | Q in u½Å | the cell's energy in eV above its own minimum, of Al_Ge–N_Ge(0) | of Al_Ge–N_Ge(-1). Brackets mark a point that the curve leaves out, as one charge's electrons are changing their state there or before it, and a dash one that wasn't obtained.", "points": ["-0.73 | -3.67 | 2.696 | (2.673)", "-0.60 | -3.03 | 1.475 | (1.482)", "-0.45 | -2.25 | 0.631 | (0.665)", "-0.35 | -1.78 | 0.340 | (0.387)", "0.00 | 0.00 | 0.000 | (0.054)", "0.20 | 1.01 | 0.051 | (0.064)", "0.40 | 2.01 | 0.161 | (0.072)", "0.60 | 3.02 | 0.295 | 0.046", "0.80 | 4.02 | 0.433 | 0.014", "1.00 | 5.03 | 0.564 | 0.000", "1.61 | 8.07 | 0.906 | 0.159", "2.16 | 10.84 | 1.371 | 0.621", "2.70 | 13.59 | 2.132 | 1.402", "3.29 | 16.56 | (3.301) | 2.599"]}, "host_crystal": {"primitive_cell_Å": ["0.0000 2.8289 -2.8289", "-2.8285 -2.8288 0.0000", "0.0000 2.8289 2.8289"], "supercell_matrix": [[3, 6, 3], [3, 0, 3], [3, 0, -3]], "nearest_image_Å": 17, "means_over_directions_in_HSE06": {"optical_permittivity": 15.36, "static_permittivity": 15.4}, "masses_of_one_band_and_valley_in_HSE06": {"electron": {"density_of_states": 0.21, "harmonic_mean": 0.12}, "hole": {"density_of_states": 0.39, "harmonic_mean": 0.077}}}, "notes_on_the_results": {"notes_with_values_in_HSE06_unless_they_name_another_method": ["Al_Ge–N_Ge(-1) is never the lowest charge (a negative U), by at least 0.04 eV: 0 and -2 are equal at 0.56 eV from the valence band's edge.", "In HSE06, HISS and r²SCAN the carrier changes its orbital on the defect between the minima. The curves keep to one orbital, so barriers beyond that change are less sure."]}, "run_times": ["HSE06 relaxation and search for lower electronic states in our DFT code, 3 runs (216 atoms): 48 to 69 s each on one H100.", "HSE06 in our DFT code: both charges' relaxations, the points of both curves, and the searches for lower electronic states (216 atoms): 688 s on one H100.", "HSE06 relaxation of the perfect supercell, and band edges in the primitive cell, in our DFT code (216 atoms): 23 s on one H200.", "HSE06 electron–phonon couplings with the band edges in our DFT code (216 atoms): 490 s on one H100.", "DD-r²SCAN in our DFT code: both charges' relaxations, the points of both curves, and the searches for lower electronic states (216 atoms): 918 s on one H100.", "DD-r²SCAN relaxation of the perfect supercell, and band edges in the primitive cell, in our DFT code (216 atoms): 24 s on one H200.", "HISS in our DFT code: both charges' relaxations, the points of both curves, and the searches for lower electronic states (216 atoms): 801 s on one H100.", "HISS relaxation of the perfect supercell, and band edges in the primitive cell, in our DFT code (216 atoms): 38 s on one H200.", "r²SCAN in our DFT code: both charges' relaxations, the points of both curves, and the searches for lower electronic states (216 atoms): 6,443 s on 32 vCPUs (AMD EPYC 9755).", "r²SCAN relaxation of the perfect supercell, and band edges in the primitive cell, in our DFT code (216 atoms): 76 s on 32 vCPUs (AMD EPYC)."]}